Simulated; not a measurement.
{"material": "amorphous Ta₅₀N₃₀Si₂₀", "nominal_atomic_percent": {"N": 30, "Si": 20, "Ta": 50}, "how_its_cells_were_made": "The learned potential PET-MAD-S 1.6 cooled 6 melts of about 100 atoms (starting temperature 3900 to 4300 K) at 86 to 94 K/ps, with its pressure corrected to DFT's, to 45% of their starting temperature, and then to 300 K in a few ps. VASP, in r²SCAN at one k-point, without spin, then relaxed each glass's atoms and volume at 0 K. Springs keep nitrogen atoms from pairing while a cell is hot, so a real melt might lose that nitrogen as gas. So fast a quench leaves more disorder than a real glass has, and the composition may really crystallise or unmix. A quench can leave far fewer Si–N bonds than a sputtered film has.", "cell": "Number 2 of 4. One cell's values scatter about the glass's.", "atoms_in_the_cell": {"N": 30, "Si": 20, "Ta": 50}, "structure": {"method": "A learned potential's quench, relaxed in r²SCAN by VASP.", "cubic_cell_side_angstrom": 11.21, "positions_angstrom": {"N": [[8.55, 1.03, 4.35], [3.35, 0.66, 9.55], [7.27, 0.26, 11.09], [9.68, 2.41, 10.23], [1.68, 9.48, 9.74], [10.92, 7.51, 9.2], [5.56, 2.12, 9.68], [5.39, 7.08, 6.58], [4.2, 10.46, 7.17], [7.81, 3.96, 2.25], [9.18, 1.49, 1.75], [11.13, 3.21, 6.17], [3.37, 0.68, 1.03], [4.96, 5.26, 8.78], [7.15, 10.4, 7.3], [7.59, 3.71, 10.76], [4.38, 3.9, 6.3], [2.19, 5.78, 8.53], [1.87, 4.21, 0.12], [2.16, 5.18, 5.66], [9.08, 0.03, 9.26], [5.73, 1.51, 4.32], [9.84, 9.03, 2.51], [2.23, 4.39, 2.78], [9.36, 9.25, 6.15], [11.0, 4.37, 9.03], [7.75, 8.06, 8.37], [5.8, 4.97, 4.38], [5.48, 10.17, 9.67], [9.23, 9.37, 10.89]], "Si": [[0.09, 6.57, 3.41], [8.01, 4.34, 7.19], [0.34, 0.18, 4.27], [3.55, 2.41, 6.83], [0.77, 7.1, 1.27], [2.47, 9.85, 4.54], [2.28, 1.78, 3.89], [7.12, 7.82, 3.56], [4.89, 8.68, 10.4], [5.41, 9.55, 4.34], [10.15, 5.87, 5.53], [0.35, 0.81, 8.55], [6.95, 10.78, 1.54], [5.02, 3.22, 1.67], [2.95, 10.2, 1.89], [7.61, 1.98, 7.18], [6.43, 6.89, 11.2], [2.92, 7.68, 2.76], [2.54, 2.13, 8.94], [9.62, 5.99, 0.71]], "Ta": [[0.73, 5.83, 10.24], [7.02, 0.15, 5.4], [1.66, 0.2, 10.95], [5.22, 8.65, 1.82], [9.18, 3.29, 0.88], [8.96, 7.5, 9.98], [6.3, 5.34, 2.37], [1.77, 7.29, 5.19], [7.71, 1.82, 9.7], [3.72, 6.5, 9.8], [4.14, 0.38, 5.41], [5.54, 3.4, 8.1], [2.47, 8.45, 0.11], [8.3, 8.45, 1.38], [9.5, 8.16, 4.38], [3.65, 4.58, 4.27], [5.04, 0.62, 10.89], [9.28, 11.11, 7.27], [0.54, 2.76, 10.46], [5.72, 4.37, 10.67], [2.58, 2.63, 1.4], [6.19, 3.18, 5.37], [9.21, 5.05, 3.25], [1.52, 7.89, 8.2], [8.89, 4.72, 9.59], [1.27, 1.53, 6.28], [0.68, 4.21, 4.49], [2.44, 10.62, 8.12], [0.43, 4.59, 1.67], [0.31, 9.69, 6.24], [7.09, 8.5, 6.32], [7.52, 9.96, 9.39], [9.62, 0.29, 0.05], [9.78, 7.57, 7.35], [7.53, 5.86, 5.24], [3.88, 8.61, 6.45], [10.08, 2.76, 7.94], [0.1, 1.69, 2.23], [10.82, 9.69, 9.46], [0.65, 9.19, 2.88], [4.84, 6.97, 4.35], [3.29, 5.53, 1.23], [3.69, 5.79, 7.01], [4.81, 0.59, 2.64], [6.72, 6.29, 8.23], [0.71, 5.0, 7.24], [5.54, 0.47, 8.02], [7.36, 2.03, 2.92], [9.14, 2.77, 5.23], [9.33, 11.0, 2.89]]}}, "density": {"method": "The volume that VASP's r²SCAN gave after the learned potential's quench.", "known_error": "Against 31 measured amorphous metals it was 3% high on average, and its root-mean-square error in a change was 9%.", "g_per_cm3": 11.8}, "resistivity": {"method": "Calculated by the Kubo–Greenwood formula, in r²SCAN without spin, by our plane-wave PAW DFT code, at 500 eV on a shifted 3×3×3 mesh. The formula's delta function is broadened to a half-width of 0.1 eV at 1/e of its height. The conductivity is averaged over the axes. The structure is VASP's relaxed one, with no thermal motion, so the temperature enters only by the Fermi function. Spin–orbit coupling, localisation beyond the cell, and a real sample's impurities, voids and surfaces are left out.", "known_error": "It narrowly missed our bar on 93 measured amorphous metals with under 40% of Mn, Fe and Co. It was about 10% low on average, and the root-mean-square error of the logarithm was 26% (32% among films), against 53% for one constant. By a split made afterwards, the 71 that are based on transition metals give 21% against 28%, with 83% of clearly different pairs in the right order, where our bar is 85%. All ten that measure over 300 µΩ cm came out at 0.4 to 0.7 of that. Only one of the 93 held nitrogen, and none was a boride or phosphide of an early transition metal.", "cautions": ["Some of these results are doubtful; see the notes after them."], "at_300_k_microohm_cm": 290.0, "at_other_broadenings_microohm_cm": {"0.05 eV": 364.0, "0.2 eV": 262.0, "0.4 eV": 240.0}, "notes_on_the_results": {"cautions": ["In this cell, the program found no broadening at which the conductivity is level at 300 K.", "Halving or doubling the broadening changes it by over a fifth, so it isn't converged.", "The ten checked alloys that were calculated at over 200 µΩ cm came out at 0.5 to 1.4 of their measured values, and mostly too low."]}}, "density_of_states": {"method": "Our sums over the same levels, in r²SCAN without spin, by our plane-wave PAW DFT code, each broadened by exp(−x²/s²) with s = 0.15 eV, and counting both spins.", "known_error": "It wasn't checked against measurements. A measured Sommerfeld coefficient is larger than the bare one, by the electrons' coupling to vibrations and spins.", "at_the_fermi_level_per_ev_and_atom": 0.37}, "run_times": ["r²SCAN ground state and Kubo–Greenwood sums in our DFT code (100 atoms): 182 s on 16 vCPUs (AMD EPYC)."]}